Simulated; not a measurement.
{"formula": "RbCeIn2I6", "space_group": "R3", "property": "magnetic ordering temperature, exchange couplings and magnons", "method": {"name": "r²SCAN+U (U = 1 eV on Ce) fit to collinear orders' energies, with a classical Monte Carlo", "program": "The DFT code and UppASD 6.0.2", "known_error": "Our tests had too few crystals with such spins to give its error."}, "notes": ["These values belong to the calculated collinear order, which may well not be the real one, and another order would have others.", "The Curie–Weiss temperature is much rougher than an ordering temperature, and can have the wrong sign where couplings compete.", "With the same couplings, quantum spins S would have mean-field and Curie–Weiss temperatures (S + 1)/S times as large as these classical ones.", "With a U the couplings and magnons may still be too strong. Classical spins order too low, which can hide that in the temperature.", "The remaining notes are on the crystal's structure and ground state.", "In our tests on UO₂, CeO₂ and CeF₃, the gap in r²SCAN+U was about 1 to 3 eV too narrow (against the measured gaps in Chen and Kaltsoyannis, J. Phys. Chem. C 126, 11426, 2022; Lukens et al., Chemical Science, 2023; and Itoh et al., Journal of Luminescence, 2009).", "r²SCAN+U can choose the wrong magnetic order, or give one to a crystal that really has none."], "caution": "Some of these results are doubtful; see the notes after them.", "values": {"curie_temperature_K": null}, "structure": {"cell": {"a": 8.736, "c": 22.638}, "sites": [["Rb", "3a", 0, 0, 0], ["Ce", "3a", 0, 0, 0.4862], ["In", "3a", 0, 0, 0.2904], ["In", "3a", 0, 0, 0.8032], ["I", "9b", 0.0137, 0.38, 0.227], ["I", "9b", 0.0255, 0.7319, 0.3968]], "relaxed_in": "r²SCAN+U (U = 1 eV on Ce)", "starting_structure": "a calculated one from the Alexandria database"}, "ground_state": {"method": "r²SCAN+U", "program": "dft", "energy_above_hull_meV_per_atom": 39, "magnetic_order": "ferromagnetic", "kind_of_order_is_decided_in_this_method": false}, "notes_on_the_results": {"notes": ["The fit is too poor for any of the figures below to be given as a value. Such a misfit comes from couplings of more than two spins, from orbitals that are filled differently in different orders, or from longer couplings than could be fitted.", "The couplings are from the energies of collinear orders, with the relaxed crystal held. 10 runs were made, in cells of up to 40 atoms, of which 1 is left out, for moments that changed their sizes or directions. The k-meshes have 6 to 16 points.", "They are fitted to E = −Σ J e·e over pairs of unit vectors, so a positive J favours parallel spins. There are 2 couplings, out to 9.1 Å, which take in those of longer bonds. Of the couplings, 1 is too small to tell from none, and taken as none. The fit misses the energies by 15 meV per spin, where those energies span 49 meV per spin. The spins are Ce 1.0 μB, by the orders' net moments. Spin–orbit coupling is left out, and the functional describes the f moments of Ce badly, so what follows may be far from the truth.", "The chief couplings in meV, each with the first atom's number of such neighbours: Ce–Ce −5.46 (6 at 8.74 Å).", "All of one atom's couplings add up to: Ce −32.8 meV.", "Cooled in UppASD, the model ends in a spiral or canted state, 25 meV per spin below this order. In that state the Ce–Ce pairs at 8.74 Å that are parallel in this order have a mean cosine of −0.50. The gain is under twice what the fit misses its own energies by, so it doesn't show which state is really lower.", "In a classical Monte Carlo (UppASD) the cooled state orders at 20 K, against 63 K in mean field. That state isn't the collinear order that was calculated. In one direction its order has next to no stiffness, since its layers or chains are hardly coupled or since couplings cancel, and a lone layer or chain of such spins never quite orders. So the Monte Carlo's figure is only an estimate: the temperature at which the order spreads across the finite sample that was simulated, or across one of its layers. Whether and where the real crystal orders would depend on its anisotropy and on quantum fluctuations, which are left out. The Curie–Weiss temperature is −127 K for these classical spins.", "The remaining notes are on the crystal's structure and ground state.", "The magnetic order is undecided, since the lowest states are too close to rank with confidence. The spins lie 8.7 Å or more apart and hardly couple, so they would be paramagnetic at all but the lowest temperatures."]}, "run_times": {"this_property": ["r²SCAN+U single point, 10 runs (spin-polarised): from 2.0 min (20 atoms, 12 k-points) to 42 min (40 atoms, 6 k-points) on 16 vCPUs (Intel Xeon), summing to 2.4 h.", "UppASD, classical Heisenberg Monte Carlo temperature scan with the model's ground state (1 spin and 3 couplings per cell, supercells of some thousands of spins): 51 s on 16 vCPUs (AMD EPYC).", "Together these used 38 vCPU-hours."]}}